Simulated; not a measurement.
{"formula": "K2YPuO6", "space_group": "Fm-3m", "property": "band gap", "method": {"name": "HSE06, without phonons or spin–orbit coupling", "program": "dft", "known_error": "We have no test on such magnets, and in our tests on four magnetic dioxides of actinides HSE06 missed the measured gap by 0.3 eV on average."}, "notes": ["Whether the gap is direct is judged in the zone of the magnetic cell, which is twice as large as the crystal's primitive cell and folds its bands.", "Spin–orbit coupling, which is left out, splits a partly filled f shell, and may change this gap markedly.", "The remaining notes are on the crystal's structure and ground state.", "A partly filled 5f shell has several states in r²SCAN, and a calculation can end in one that is up to 0.1 eV per atom above the lowest, with another gap and another ranking of the magnetic orders.", "r²SCAN puts the filled 5f levels of plutonium too high and the empty ones too low, so the real gap may be much wider than r²SCAN's, as it was by 1.5 to 2 eV in our tests of three dioxides.", "r²SCAN can choose the wrong magnetic order, or give one to a crystal that really has none."], "caution": "The crystal's structure or ground state is in some doubt; see the notes after the results.", "values": {"band_gap_eV": 3.16, "gap_type": "indirect, but nearly direct", "least_direct_gap_eV": 3.19, "band_gap_with_spin_orbit_eV": null}, "structure": {"cell": {"a": 8.487}, "sites": [["K", "8c", 0.25, 0.25, 0.25], ["Y", "4a", 0, 0, 0], ["Pu", "4b", 0.5, 0.5, 0.5], ["O", "24e", 0.2643, 0, 0]], "relaxed_in": "r²SCAN", "starting_structure": "a calculated one from the Alexandria database"}, "ground_state": {"method": "r²SCAN", "program": "dft", "energy_above_hull_meV_per_atom": 0, "band_gap_eV": 2.13, "band_gap_with_spin_orbit_eV": 1.65, "magnetic_order": "antiferromagnetic"}, "notes_on_the_results": {"notes": ["HSE06 with spin–orbit coupling isn't set up here for magnets. The change that the coupling makes in r²SCAN would leave a gap of 2.69 eV, but what it does to this partly filled shell there needn't hold in HSE06.", "The remaining notes are on the crystal's structure and ground state.", "The ground state's moments on plutonium are the spins alone, without the orbital moments that spin–orbit coupling brings. The real moments on plutonium, and their order, may be quite different, or they may vanish."]}, "run_times": {"this_property": ["HSE06 single point with band energies, 2 runs (20 atoms, 36 k-points, bands at 5 k-points, spin-polarised): 2.4 to 3.1 min each on 16 vCPUs (AMD EPYC).", "PBEsol+U single point, 2 runs (20 atoms, 16 k-points, spin-polarised): 21 to 22 s each on 4 vCPUs (Intel Xeon).", "PBEsol+U search for the lowest filling of the orbitals (20 atoms, 16 k-points, spin-polarised, light settings): 54 s on 4 vCPUs (Intel Xeon).", "Together these used 96 vCPU-minutes."]}}